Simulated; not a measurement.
{"formula": "MgMnHfSe4", "space_group": "Imma", "property": "relaxed structure and formation energy", "method": {"name": "r²SCAN", "program": "dft", "known_error": "On compounds other than oxides and halides in our tests, it missed measured formation enthalpies by 0.06 eV per atom and volumes by 1.6% on average. Its competing phases and elements may have used any of our builds. Put on one zero, their energies agreed within 0.13 meV per atom in nine of ten, but about one magnetic run in fifty ended in another state."}, "notes": ["A learned potential took the relaxation's first steps, and DFT finished it. No distortion of lower symmetry was looked for, except any that an order of spins or orbitals brings, so the crystal may be unstable against one.", "The values with spin–orbit coupling rest on a further run, with no atom moved and the spins started along c. All the others leave it out.", "The hull is built from a list of measured and predicted phases of these elements, in the same method. Most of those were relaxed by a learned potential and then loosely by DFT, which in a few left the potential's cell as it was.", "In our tests the cohesive energies of 22 transition metals missed by 0.4 eV per atom on average, and a compound carries its elements' errors in proportion.", "A label such as Se1 counts that element's sites, in the structure's order.", "Our list of phases has no other structure of this formula, so none was compared.", "Its gap is called direct or indirect in the zone of the magnetic cell, which is twice as large as the crystal's primitive cell and folds its bands.", "r²SCAN can choose the wrong magnetic order, or give one to a crystal that really has none."], "caution": "Some of these results are doubtful; see the notes after them.", "structure": {"cell": {"a": 7.786, "b": 7.83, "c": 11.307}, "sites": [["Mg", "4e", 0, 0.25, 0.641], ["Mn", "4c", 0.25, 0.25, 0.25], ["Hf", "4a", 0, 0, 0], ["Se", "8h", 0, 0.0191, 0.2349], ["Se", "8i", 0.2378, 0.25, 0.0025]], "relaxed_in": "r²SCAN", "before_relaxation": {"source": "a calculated one from the Alexandria database", "space_group": "Imma", "cell": {"a": 7.809, "b": 7.836, "c": 11.39}, "sites": [["Mg", "4e", 0, 0.25, 0.6412], ["Mn", "4c", 0.25, 0.25, 0.25], ["Hf", "4a", 0, 0, 0], ["Se", "8h", 0, 0.022, 0.2348], ["Se", "8i", 0.2382, 0.25, 0.003]]}}, "values": {"formation_energy_eV_per_atom": -1.298, "energy_above_hull_meV_per_atom": 58, "cohesive_energy_eV_per_atom": 4.36, "band_gap_eV": 0.41, "gap_is_direct": true, "least_direct_gap_eV": 0.41, "density_g_per_cm3": 5.53, "volume_Å3_per_atom": 24.62, "magnetic_order": "antiferromagnetic", "kind_of_order_is_decided_in_this_method": true, "net_moment_μB_per_formula_unit": 0.0, "formation_energy_with_spin_orbit_eV_per_atom": -1.296, "band_gap_with_spin_orbit_eV": 0.41, "dimensions_of_bonding": 3, "is_polar": false, "nearest_neighbours_Å": {"Mg–Se": 2.53, "Hf–Se": 2.66, "Mn–Se": 2.66}, "neighbours": {"Mg": "4 Se (2 at 2.53 and 2 at 2.61 Å) [MgSe₄ tetrahedron, angles 103 to 113°]", "Mn": "6 Se (4 at 2.66 and 2 at 2.80 Å) [MnSe₆ octahedron, angles 85 to 95°]", "Hf": "6 Se (2 at 2.66 and 4 at 2.69 Å) [HfSe₆ octahedron, angles 87 to 93°]", "Se1": "1 Mg at 2.53 Å, 1 Hf at 2.66 Å and 2 Mn at 2.66 Å", "Se2": "1 Mg at 2.61 Å, 2 Hf at 2.69 Å and 1 Mn at 2.80 Å"}, "shortest_distances_of_other_pairs_Å": {"Mn–Mn": 3.89, "Hf–Hf": 3.91, "Mn–Hf": 3.95}, "lowest_mixture_of_other_formulas": [{"formula": "HfSe2", "space_group": "P-3m1", "share_of_atoms": 0.429, "formation_energy_eV_per_atom": -1.554, "structure_is_from": "the Materials Project"}, {"formula": "MgSe", "space_group": "P6_3mc", "share_of_atoms": 0.286, "formation_energy_eV_per_atom": -1.473, "structure_is_from": "the Materials Project"}, {"formula": "MnSe", "space_group": "F-43m", "share_of_atoms": 0.286, "formation_energy_eV_per_atom": -0.94, "structure_is_from": "the Materials Project"}], "energy_above_that_mixture_meV_per_atom": 58}, "notes_on_the_results": {"notes": ["Through its 4 Se, Mg shares corners with 6 Mn and 6 Hf. Through its 6 Se, Mn shares edges with 2 Mn and 4 Hf, and corners with 6 Mg. Through its 6 Se, Hf shares edges with 4 Mn and 2 Hf, and corners with 6 Mg.", "The formation energy is relative to hcp Mg, antiferromagnetic δ-Mn (lower in r²SCAN than its usual form), hcp Hf and trigonal Se.", "The MgSe in the mixture lies 11 meV per atom below a measured form, which is in space group Fm-3m (COD 9008673).", "The MnSe in the mixture lies 40 meV per atom below its usual form, which is in space group Fm-3m (COD 1541251).", "Without a U, the gap in r²SCAN of a compound with moments on an open d shell can be several times too narrow."]}, "run_times": {"relaxation_and_ground_state": ["The learned potential PET-OMat, first guess at the structure, which DFT may not use (14 atoms): 18 s on 4 vCPUs (AMD EPYC).", "r²SCAN single point (14 atoms, 3×3×3 k-mesh, spin-polarised): 20 s on 4 vCPUs (AMD EPYC).", "r²SCAN single point, 11 runs (spin-polarised): from 14 s (14 atoms, 128 k-points, light settings) to 52 s (28 atoms, 150 k-points) on 16 vCPUs (AMD EPYC), summing to 5.1 min.", "r²SCAN relaxation (14 atoms, 5×5×5 k-mesh, spin-polarised, 5 steps): 29 s on 16 vCPUs (AMD EPYC).", "r²SCAN single point with band energies, 3 runs (28 atoms, spin-polarised): from 35 s (24 k-points, bands at 10 k-points) to 2.0 min (150 k-points, bands at 72 k-points) on 16 vCPUs (AMD EPYC), summing to 3.5 min.", "r²SCAN+SOC single point with band energies (28 atoms, 24 k-points, bands at 10 k-points): 1.8 min on 16 vCPUs (AMD EPYC).", "Together these used 3.0 vCPU-hours."]}}